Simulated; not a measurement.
{"formula": "C13H12F3NO2", "space_group": "P2_1", "property": "effective masses", "method": {"name": "r²SCAN+rVV10 without spin–orbit coupling or phonons, as the bare bands' conductivity masses, averaged over each edge's carriers at 300 K", "program": "The DFT code and BoltzTraP2 26.3.1"}, "notes": ["A carrier's mass is the harmonic mean over directions.", "The distance to the next band is the least at one k-point, among the states within 0.1 eV of the edge.", "A density-of-states mass gives the effective density of states at 300 K, and can lie under the conductivity mass where a band isn't parabolic.", "Values are capped at 50 mₑ. A heavier mass is only rough, and the interpolation's noise can make it far too light.", "Coordinates of k are in the reciprocal axes of the conventional cell.", "The remaining notes are on the crystal's structure and ground state.", "In a crystal of molecules, the gap in r²SCAN+rVV10 was typically 35 to 45% narrower than by G₀W₀ in our tests."], "values": {"electron_mass_mₑ": 3.8, "electron_masses_by_direction_mₑ": {"along b": 1.6, "along a": 5.9, "along c": "over 50"}, "electron_density_of_states_mass_mₑ": 6.7, "effective_density_of_conduction_states_at_300_K_per_cm3": 4.4e+20, "conduction_bottom_at": "near k = (0, 0.4, 0.17)", "distance_to_the_next_conduction_band_eV": 0.0, "hole_mass_mₑ": 29, "hole_masses_by_direction_mₑ": {"along b": 11, "along a": "over 50", "along c": "over 50"}, "hole_density_of_states_mass_mₑ": 11, "effective_density_of_valence_states_at_300_K_per_cm3": 8.7e+20, "valence_top_at": "Γ", "distance_to_the_next_valence_band_eV": 0.03}, "structure": {"cell": {"a": 7.989, "b": 5.316, "c": 13.57, "beta": 90.45}, "sites": [["C", "2a", 0.0302, 0, 0.1447], ["C", "2a", 0.149, 0.9932, 0.3184], ["C", "2a", 0.1844, 0.0714, 0.5352], ["C", "2a", 0.1829, 0.0323, 0.2083], ["C", "2a", 0.2137, 0.0911, 0.636], ["C", "2a", 0.227, 0.2235, 0.3639], ["C", "2a", 0.2482, 0.2523, 0.4706], ["C", "2a", 0.2531, 0.303, 0.2021], ["C", "2a", 0.3059, 0.2921, 0.6733], ["C", "2a", 0.3402, 0.455, 0.5089], ["C", "2a", 0.3677, 0.4748, 0.6095], ["C", "2a", 0.3804, 0.0627, 0.9274], ["C", "2a", 0.4241, 0.3111, 0.1535], ["H", "2a", 0.0152, 0.9854, 0.3352], ["H", "2a", 0.1132, 0.9134, 0.5066], ["H", "2a", 0.1648, 0.949, 0.6854], ["H", "2a", 0.1696, 0.4322, 0.1627], ["H", "2a", 0.2044, 0.8181, 0.3453], ["H", "2a", 0.2767, 0.8985, 0.1825], ["H", "2a", 0.2867, 0.0027, 0.874], ["H", "2a", 0.3303, 0.3104, 0.7515], ["H", "2a", 0.3673, 0.2616, 0.944], ["H", "2a", 0.3706, 0.947, 0.9933], ["H", "2a", 0.3919, 0.5926, 0.4586], ["H", "2a", 0.4379, 0.6325, 0.639], ["O", "2a", 0.4541, 0.5354, 0.1136], ["O", "2a", 0.4775, 0.6384, 0.8459], ["N", "2a", 0.2777, 0.3917, 0.3031], ["F", "2a", 0.0314, 0.2635, 0.8499], ["F", "2a", 0.0621, 0.0455, 0.0488], ["F", "2a", 0.0953, 0.6562, 0.8295]], "relaxed_in": "r²SCAN+rVV10", "starting_structure": "a measured one from the Crystallography Open Database"}, "ground_state": {"method": "r²SCAN+rVV10", "program": "dft", "energy_above_hull_meV_per_atom": 261, "magnetic_order": "none"}, "notes_on_the_results": {"notes": ["Electrons, whose edge lies at a point near k = (0, 0.4, 0.17): 1.60 mₑ along b, 5.88 along a and over 460 along c, with a harmonic mean of 3.76. Their density-of-states mass, with all bands and valleys, is 6.71 mₑ. At the edge's own wavevector, the next band lies 0.14 eV higher. Among the states within 0.1 eV of the edge, that vertical distance falls to zero.", "Holes, whose edge lies at Γ: 11.1 mₑ along b, 75 along a and 680 along c, with a harmonic mean of 28.7. Their density-of-states mass, with all bands and valleys, is 10.6 mₑ. At the edge's own wavevector, the next band lies 0.12 eV lower. Among the states within 0.1 eV of the edge, that vertical distance falls to about 0.03 eV.", "The remaining notes are on the crystal's structure and ground state.", "Its volume ends 6% smaller than in the measured structure from which it began. The calculation leaves out thermal and zero-point expansion."], "on_the_method": {"known_error": "We have no test on crystals of molecules or on bands as narrow as its electrons' and holes', whose masses depend strongly on the functional, and whose real carriers often hop as small polarons."}}, "run_times": {"this_property": ["r²SCAN+rVV10 single point with band energies, 7 runs (62 atoms, 18 k-points): from 19 s (bands at 1 k-point) to 4.3 min (bands at 320 k-points) on 16 vCPUs, summing to 13 min.", "BoltzTraP2, band interpolation and Boltzmann transport (62 atoms, 6 bands, 557 irreducible k-points): 17 s on 4 vCPUs (AMD EPYC).", "Together these used 3.5 vCPU-hours."]}}